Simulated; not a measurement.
{"formula": "HoSI", "space_group": "Pmmn", "property": "lattice thermal conductivity", "of": {"temperature_K": 600}, "method": {"name": "the phonons' Boltzmann equation with three-phonon, four-phonon and isotope scattering, and wave-like tunnelling between branches, on forces from r²SCAN+rVV10", "program": "Our DFT code, phono3py 4.13 and FourPhonon 1.3, with our own scripts for the force constants", "known_error": "In our test of r²SCAN+rVV10 near 300 K on 14 crystals of layers or chains, and none of molecules, it was typically a factor of 1.4 from the measured value, and mostly too high."}, "notes": ["The crystal is taken as perfectly ordered, and any mixing of its elements on one kind of site, as in a solid solution, would usually lower the conductivity, and greatly if their masses differ widely.", "The conductivity is a mean over directions, for the perfect lattice as it is at 0 K, whether or not that survives to this temperature.", "The force constants were fitted to the forces in 156 randomly displaced supercells, with Born charges found by perturbation theory in our DFT code with r²SCAN.", "Across weak bonds the value is the least sure: in three layered crystals, other random supercells moved it by 11 to 24%, and the ratio of the best direction to the worst by up to 37%.", "The strongest bonds set the cubic forces' share, which says little of a loosely held atom.", "The carriers' medians are weighted by the heat that each mode carries, and that of the free path needn't be the product of the other two. These medians follow whichever modes still carry the heat, so more scattering can raise them.", "The carriers' speed along a direction is only its part that way, and the figures that name no direction are of the mean.", "Branches are counted from the lowest at each wavevector.", "The phonons' mesh has 1,989 wavevectors, and a listed mode's share of the heat is that of all its equivalent wavevectors together. The modes nearest Γ also stand for the longer waves that the mesh misses, so their shares, and those of the lowest frequencies, depend on the mesh. The four-phonon rates are sampled at random, so the lifetime and share of a mode that is scattered mostly that way can be far off.", "Tunnelling between branches is in the conductivity, and is left out of the shares of the heat and of the medians.", "The grains' walls are taken to scatter every phonon. The values by axis within one grain have the bulk crystal's tunnelling.", "The 4f levels of Ho, which scatter phonons and hold heat in a real crystal, are left out.", "Wavevectors q are in the reciprocal axes of the conventional cell.", "Our tests of these vibrations against measurement had no crystal with a partly filled 4f shell in the core.", "The values leave out spin–orbit coupling.", "The remaining notes are on the crystal's structure and ground state.", "Ho is calculated as trivalent, with its 4f electrons held in the core, so their moment and levels are left out. Its PAW file is pslibrary's, regenerated with an added f projector that was set by agreement with VASP.", "The gap in r²SCAN+rVV10 is usually too narrow, but the 4f levels that are left out, above all Pr's and Tb's, can really lie inside a wide gap, and make the real one narrower still.", "With spin–orbit coupling a gap in r²SCAN+rVV10 is usually too narrow, so it needn't be nearer the real one than the gap without.", "The ground state's values with spin–orbit coupling are our DFT code's without it, plus the changes that VASP finds in r²SCAN, since our DFT code can't add it with our PAW files that hold 4f electrons in the core."], "caution": "Some of these results are doubtful; see the notes after them.", "values": {"conductivity_W_per_m_K": 1.1, "conductivity_by_axis_W_per_m_K": {"a": 1.6, "b": 1.4, "c": 0.22}, "isotopically_pure_conductivity_W_per_m_K": 1.1, "conductivity_in_100_nm_grains_W_per_m_K": 0.92, "conductivity_by_axis_within_one_100_nm_grain_W_per_m_K": {"a": 1.3, "b": 1.3, "c": 0.19}, "frequency_below_which_heat_is_carried_in_100_nm_grains_cm-1": {"50%": 62, "90%": 244}, "percent_of_heat_by_the_lowest_three_branches_in_100_nm_grains": 36, "lattice_thermal_diffusivity_mm2_per_s": 0.87, "isochoric_heat_capacity_MJ_per_m3_K": 1.22, "heat_carriers": {"median_free_path_nm": 4.6, "median_speed_km_per_s": 1.6, "median_lifetime_ps": 3.3, "percent_of_heat_capacity_that_carries_half_the_heat": 7.4}, "heat_carriers_along_the_best_direction": {"median_speed_km_per_s": 1.3, "median_lifetime_ps": 4.0, "percent_of_heat_capacity_that_carries_half_the_heat": 3.4}, "heat_carriers_along_the_worst_direction": {"median_speed_km_per_s": 0.8, "median_lifetime_ps": 6.0, "percent_of_heat_capacity_that_carries_half_the_heat": 0.46}, "frequency_below_which_heat_is_carried_cm-1": {"50%": 56, "90%": 236}, "percent_of_heat_by_frequency_cm-1": {"0 to 50": 44, "50 to 100": 30, "100 to 150": 11, "150 to 200": 0, "200 to 250": 6, "250 to 300": 4, "over 300": 4}, "percent_of_heat_by_branch": {"1": 8, "2": 17, "3": 19, "4": 7, "5": 7, "6": 7, "7 to 18": 35}, "modes_that_carry_the_most_heat": [{"branch": 3, "at": "q = (1/17, 0, 0)", "equivalent_wavevectors": 2, "frequency_cm-1": 17, "speed_km_per_s": 3.5, "lifetime_ps": 57, "percent_of_heat": 2.9}, {"branch": 2, "at": "q = (1/17, 0, 0)", "equivalent_wavevectors": 2, "frequency_cm-1": 10, "speed_km_per_s": 2.0, "lifetime_ps": 160, "percent_of_heat": 2.8}, {"branch": 2, "at": "q = (0, 1/13, 0)", "equivalent_wavevectors": 2, "frequency_cm-1": 10, "speed_km_per_s": 2.0, "lifetime_ps": 160, "percent_of_heat": 2.6}, {"branch": 2, "at": "q = (1/17, 1/13, 0)", "equivalent_wavevectors": 4, "frequency_cm-1": 16, "speed_km_per_s": 2.1, "lifetime_ps": 40, "percent_of_heat": 1.2}, {"branch": 2, "at": "q = (1/17, 0, 1/9)", "equivalent_wavevectors": 4, "frequency_cm-1": 12, "speed_km_per_s": 1.9, "lifetime_ps": 49, "percent_of_heat": 1.2}, {"branch": 2, "at": "q = (1/17, 1/13, 1/9)", "equivalent_wavevectors": 8, "frequency_cm-1": 17, "speed_km_per_s": 2.0, "lifetime_ps": 22, "percent_of_heat": 1.1}, {"branch": 3, "at": "q = (1/17, 0, 1/9)", "equivalent_wavevectors": 4, "frequency_cm-1": 19, "speed_km_per_s": 3.3, "lifetime_ps": 15, "percent_of_heat": 1.1}, {"branch": 3, "at": "q = (1/17, 1/13, 0)", "equivalent_wavevectors": 4, "frequency_cm-1": 24, "speed_km_per_s": 2.8, "lifetime_ps": 17, "percent_of_heat": 1.0}], "heat_capacity_weighted_anharmonic_linewidth_percent_of_frequency": 4.7, "that_linewidth_without_four_phonon_scattering_percent": 2.4, "cubic_forces_at_classical_thermal_displacements_percent_of_harmonic": 27, "four_phonon_percent_of_heat_carrying_phonons_scattering": 33, "tunnelling_percent_of_conductivity": 7}, "structure": {"origin_choice": 2, "cell": {"a": 4.133, "b": 5.307, "c": 9.135}, "sites": [["Ho", "2a", 0.25, 0.25, 0.1209], ["S", "2b", 0.25, 0.75, 0.0724], ["I", "2b", 0.25, 0.75, 0.6393]], "relaxed_in": "r²SCAN+rVV10", "starting_structure": "a calculated one from the Materials Project"}, "ground_state": {"method": "r²SCAN+rVV10", "program": "our DFT code", "energy_above_hull_meV_per_atom": 0, "magnetic_order_without_4f_moments": "none"}, "notes_on_the_results": {"notes": ["The conductivity would be 65% higher without four-phonon scattering, and 1% lower in the relaxation-time approximation.", "Our own correction for the longest sound waves, which phono3py's mesh samples poorly, gives 7% of the conductivity.", "Tunnelling isn't calculated again for the mean values without four-phonon scattering, with one isotope of each element and in grains, but is held at 0.07 W/(m K).", "By the fitted force constants, the lowest optical mode at Γ is 38 cm⁻¹, moving the atoms mostly along b, with 61% of its kinetic energy on I and 34% on Ho; and the lowest mode of the waves that double the cell, at q = (0, 0, 1/2), is 20 cm⁻¹, moving the atoms mostly along a, with 55% of its kinetic energy on Ho, 34% on I and 10% on S. Under 40 cm⁻¹ the fit can be off by tens of cm⁻¹, and can hide a weak instability.", "At 600 K its phonons are strongly damped. Heat then also shifts their frequencies, which is left out, and can change the value by a third or more.", "A separate calculation of its harmonic spectrum, by frozen waves, found no imaginary mode at its own wavevectors.", "The remaining notes are on the crystal's structure and ground state.", "The ground state's band edges weren't searched for again with spin–orbit coupling, so its gap with that may be too wide."]}, "run_times": {"this_property": ["Drawing of randomly displaced supercells: 1 s on 4 vCPUs (Intel Xeon).", "Our DFT code, r²SCAN+rVV10 single point, 108 runs: from 14 s (18 atoms, 6 k-points) to 35 s (24 atoms, 2×2×2 k-mesh) on 4 vCPUs (AMD EPYC), summing to 39 min.", "Our DFT code, r²SCAN+rVV10 single point, 52 runs (30 atoms): from 10 s (6 k-points) to 22 s (2×2×2 k-mesh) on 16 vCPUs (AMD EPYC), summing to 12 min.", "Our DFT code, r²SCAN DFPT permittivity and Born charges with their ground state (6 atoms, 105 k-points, 192-point k-mesh for the field's response in a reduced basis, 576-point k-mesh for the sum of the electric susceptibility): 73 s on 16 vCPUs (AMD EPYC).", "phono3py and FourPhonon, phonon Boltzmann transport with three-phonon scattering and randomly sampled four-phonon processes, after a fit of force constants to given forces (6 atoms, 1,989 three-phonon q-points): 3.6 min on 16 vCPUs (AMD EPYC).", "Together these used 7.2 vCPU-hours."]}}